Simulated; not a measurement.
{"formula": "C6H17Ag2N3O5S2", "space_group": "P2_1", "property": "refractive index and optical absorption", "method": {"name": "r²SCAN+rVV10 by independent particles, moved to HSE06's gap, without excitons, local fields, phonons or spin–orbit coupling", "program": "dft", "known_error": "In our tests on 54 crystals with direct gaps over 1.2 eV, it missed the refractive index measured below the gap by 3% on average, while Abbe numbers were about a quarter too high, and absorption near the edge was often only half the measured."}, "notes": ["Local fields would lower the index and the absorption most for light polarised perpendicular to its layers. In our tests on four layered semiconductors, that index less the one within the layers was 0.2 to 0.6 too high, so a large birefringence may be half the real one, and a small one many times too small or of the wrong sign.", "The onsets share the error of HSE06's gap. In our tests on 80 compounds of Cu or Ag, HSE06 missed the measured gap by 0.35 eV on average, and was usually too narrow.", "The remaining notes are on the crystal's structure and ground state.", "r²SCAN+rVV10 puts Cu's and Ag's filled d levels too high, so such a compound's gap is typically 0.6 to 1.1 eV too narrow, and can close."], "structure": {"cell": {"a": 9.131, "b": 4.695, "c": 16.043, "beta": 105.31}, "sites": [["Ag", "2a", 0.0942, -0.0038, 0.022], ["Ag", "2a", 0.3829, 0.6706, 0.0074], ["C", "2a", 0.1092, 0.4785, 0.2825], ["C", "2a", 0.1472, 0.5664, 0.1991], ["C", "2a", 0.2507, 0.3535, 0.3463], ["C", "2a", 0.2809, 0.7851, 0.7088], ["C", "2a", 0.3626, 0.8266, 0.805], ["C", "2a", 0.4852, 0.1711, 0.1803], ["O", "2a", 0.0519, 0.0366, 0.5376], ["O", "2a", 0.183, 0.594, 0.6889], ["O", "2a", 0.2838, 0.1025, 0.3296], ["O", "2a", 0.3213, 0.5052, 0.4074], ["O", "2a", 0.324, 0.9386, 0.6543], ["N", "2a", 0.0562, 0.7243, 0.3243], ["N", "2a", 0.2716, 0.7229, 0.8607], ["N", "2a", 0.4288, 0.4341, 0.5836], ["H", "2a", 0.0081, 0.8543, 0.5126], ["H", "2a", 0.0397, 0.3192, 0.7136], ["H", "2a", 0.0193, 0.3184, 0.2689], ["H", "2a", 0.0302, 0.6613, 0.381], ["H", "2a", 0.1429, 0.8755, 0.3373], ["H", "2a", 0.1543, -0.0086, 0.574], ["H", "2a", 0.1793, 0.3768, 0.1689], ["H", "2a", 0.1859, 0.8636, 0.8598], ["H", "2a", 0.2198, 0.5373, 0.8364], ["H", "2a", 0.2415, 0.7175, 0.2132], ["H", "2a", 0.3712, 0.6087, 0.5973], ["H", "2a", 0.385, 0.0537, 0.818], ["H", "2a", 0.3983, 0.2563, 0.6125], ["H", "2a", 0.4018, 0.4126, 0.5171], ["H", "2a", 0.4213, 0.265, 0.2219], ["H", "2a", 0.4556, 0.9751, 0.3906], ["H", "2a", 0.4949, 0.4471, 0.8015], ["S", "2a", 0.016, 0.2367, 0.8764], ["S", "2a", 0.3704, 0.1827, 0.0679]], "relaxed_in": "r²SCAN+rVV10", "starting_structure": "a measured one from the Crystallography Open Database"}, "values": {"refractive_index_at_long_wavelengths": 1.82, "electronic_permittivity": 3.33, "refractive_index_at_589_nm": 1.87, "refractive_index_at_589_nm_by_polarisation": {"at 21° from a": 1.84, "at 37° from c": 1.88, "along b": 1.91}, "birefringence_at_long_wavelengths": 0.052, "birefringence_at_589_nm": 0.065, "abbe_number": 21, "onset_of_direct_absorption_at_1_per_μm_eV": 3.37, "onset_above_band_gap_eV": 0.0, "onset_of_direct_absorption_at_10_per_μm_eV": 3.53, "direct_absorption_at_589_nm_per_μm": 0, "efficiency_of_an_ideal_solar_cell_0.5_μm_thick_by_direct_absorption_percent": 1.7}, "ground_state": {"method": "r²SCAN+rVV10", "program": "dft", "energy_above_hull_meV_per_atom": 98, "magnetic_order": "none"}, "notes_on_the_results": {"notes": ["Every transition is moved up by 0.84 eV, which makes the least direct gap 3.37 eV, as in HSE06. That is also its band gap.", "The transition across r²SCAN+rVV10's least direct gap, at Γ, is weak: its Kane energy 2|p|²/m is 0.26 eV, as a mean over polarisations. The first transition at that point whose mean Kane energy is 1 eV or more lies 0.15 eV higher.", "Some polarisation reaches 1 per μm at 3.37 eV, and at 4.10 eV all of them do, a spread of 0.73 eV. The first polarisation lies at 8° from a and the last at 20° from c, 47° apart.", "Up to 10 eV, the mean ε₂, smoothed by 0.1 eV, has peaks of 0.68 at 3.6 eV, 2.5 at 5.0 eV, 2.8 at 7.4 eV and 2.9 at 9.0 eV."]}, "run_times": {"this_property": ["HSE06 single point with band energies (70 atoms, 18 k-points, bands at 4 k-points): 60 s on 32 vCPUs (AMD EPYC).", "r²SCAN+rVV10 single point with independent-particle optics (70 atoms, 24 k-points, 12-point k-mesh for the optics, 300 bands, k·p interpolation between the k-points): 59 s on 16 vCPUs (AMD EPYC).", "r²SCAN+rVV10 single point with independent-particle optics (70 atoms, 24 k-points, 1 k-point for the optics, 97 empty bands): 56 s on 16 vCPUs (AMD EPYC).", "Together these used 63 vCPU-minutes."]}}